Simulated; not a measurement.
{"formula": "TlAgPbF6", "space_group": "P4_2nm", "property": "electric field gradients and quadrupole couplings", "method": {"name": "r²SCAN", "program": "dft", "known_error": "In our tests on 74 crystals, 83 quadrupole couplings of various elements lay typically 10% from the measured ones, and within 25% four times in five, though small ones can be far off."}, "notes": ["The gradients are for atoms at rest. Vzz is the tensor's principal value of largest size. A site's number counts its element's sites in the structure's order.", "Spin–orbit coupling is left out, which can move the gradients at and beside Tl and Pb. In our tests it moved some heavy elements' by next to nothing, and Bi's in Bi₂Se₃ by over half.", "We haven't compared a gradient at Tl and Pb with measurement, so the known error doesn't cover it.", "The remaining notes are on the crystal's structure and ground state.", "r²SCAN puts Cu's and Ag's filled d levels too high, so such a compound's gap is typically 1 to 2 eV too narrow, and can close."], "caution": "Some of these results are doubtful; see the notes after them.", "structure": {"cell": {"a": 5.361, "c": 11.172}, "sites": [["Tl", "2a", 0, 0, 0], ["Ag", "2a", 0, 0, 0.3347], ["Pb", "2a", 0, 0, 0.6664], ["F", "4c", 0.1842, 0.1842, 0.1503], ["F", "4c", 0.1878, 0.1878, 0.8518], ["F", "4c", 0.2113, 0.2113, 0.505]], "relaxed_in": "r²SCAN", "starting_structure": "a calculated one from the Alexandria database"}, "values": {"sites": {"Tl": {"Vzz_1e21_V_per_m2": 8.55, "asymmetry": 0.97}, "Ag": {"Vzz_1e21_V_per_m2": 3.94, "asymmetry": 0.43, "Vzz_axis": "at right angles to c"}, "Pb": {"Vzz_1e21_V_per_m2": 10.4, "asymmetry": 0.19}, "F1": {"Vzz_1e21_V_per_m2": 8.76, "asymmetry": 0.59}, "F2": {"Vzz_1e21_V_per_m2": 9.89, "asymmetry": 0.57}, "F3": {"Vzz_1e21_V_per_m2": 9.64, "asymmetry": 0.58}}}, "ground_state": {"method": "r²SCAN", "program": "dft", "energy_above_hull_meV_per_atom": 57, "magnetic_order": "none"}, "notes_on_the_results": {"notes": ["By Löwdin's projections, Ag's d orbitals hold 9.94 electrons, and dxy + dx²−y² − (dxz + dyz)/2 − dz² is −0.01, with z along the axis of Vzz. These counts move charge from anions to cations, so they compare only between sites with like neighbours, and to about 0.03 electron. A positive imbalance makes Vzz more positive, but uneven p orbitals, which aren't counted, often outweigh it.", "Where the asymmetry is near 1, Vzz's sign and axis say little."]}, "run_times": {"this_property": ["r²SCAN single point with electric field gradients (18 atoms, 128 k-points): 30 s on 4 vCPUs (Intel Xeon).", "r²SCAN single point (18 atoms, 128 k-points): 36 s on 4 vCPUs (Intel Xeon).", "Together these used 4.4 vCPU-minutes."]}}